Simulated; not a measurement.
{"formula": "ZrRu", "space_group": "Pm-3m", "property": "relaxed structure and ground state", "method": {"name": "B3LYP", "program": "dft", "in_general": "The crystal is relaxed with density functional theory in a plane-wave PAW code, using B3LYP, a hybrid functional that was fitted to molecules, with a fifth of exact exchange, with spin. DFT starts from a learned potential's guess (PET-MAD or PET-OMat) where that lies near the starting structure, and from the starting structure too where the guess goes far. A few collinear magnetic orders are tried wherever a moment survives, and the relaxation keeps the starting symmetry unless such an order lowers it. All this is at 0 K, for perfectly ordered crystals, without zero-point energy, spin–orbit coupling, a Hubbard U or long-range dispersion forces. Here r²SCAN relaxes each crystal first and searches its magnetic orders. B3LYP then relaxes it again on a coarser k-mesh, and its energy is corrected to the usual mesh by the change that r²SCAN shows between the two. In HSE06, where we tested it, that leaves an error of about 2 meV per atom in an insulator, and up to 20 in a metal. Where both functionals give a crystal no moments and a gap of over 0.15 eV, and r²SCAN shows that the coarser mesh displaces its structure, that is corrected in the same way."}, "notes": ["B3LYP began from r²SCAN's result, and ran on a coarser k-mesh. Its energy is corrected to the usual mesh by the change that r²SCAN shows between the two, which in a metal leaves it uncertain by 5 to 20 meV per atom."], "structure": {"cell": {"a": 3.286}, "sites": [["Zr", "1a", 0, 0, 0], ["Ru", "1b", 0.5, 0.5, 0.5]], "relaxed_in": "B3LYP", "starting_structure": "a measured one from the Crystallography Open Database", "before_relaxation": {"space_group": "Pm-3m", "cell": {"a": 3.25}, "sites": [["Zr", "1a", 0, 0, 0], ["Ru", "1b", 0.5, 0.5, 0.5]]}}, "values": {"volume_Å3_per_atom": 17.74, "density_g_per_cm3": 9.0, "formation_energy_eV_per_atom": -0.927, "band_gap_eV": 0.0, "magnetic_order": "none"}, "measured": ["Measured at an unlisted temperature: a = 3.250 Å (Zeitschrift für Metallkunde 54, 455, 1963; COD 1539013). The relaxed volume is 3.4% larger."], "notes_on_the_results": {"notes": ["Relaxed ZrRu: space group Pm-3m, 2 atoms in the primitive cell, 17.74 Å³ per atom, 9.00 g/cm³", "Neighbours: Zr has 8 Ru at 2.85 Å and 6 Zr at 3.29 Å. Ru has 8 Zr at 2.85 Å and 6 Ru at 3.29 Å.", "Formation energy: −0.927 eV per atom, from hcp Zr (space group P6_3/mmc) and hcp Ru (space group P6_3/mmc).", "Magnetism: no moments. No lower state with moments came from a search in r²SCAN, or from a start with high spins in B3LYP.", "r²SCAN had relaxed the crystal to 17.31 Å³ per atom.", "Band gap (B3LYP): none, so it is a metal."]}, "run_times": {"this_calculation": ["r²SCAN single point, 6 runs (2 atoms): from 1 s (1,458 k-points, light settings) to 5 s (5,488 k-points) on 4 vCPUs (Intel Xeon), summing to 21 s.", "r²SCAN relaxation, 3 runs (2 atoms): from 16 s to 39 s (both of those: 2,916 k-points, spin-polarised, 5 steps) on 4 vCPUs, summing to 77 s.", "B3LYP single point, 3 runs (2 atoms, 1,372 k-points): from 22 s to 56 s (spin-polarised) on 16 vCPUs (AMD EPYC), summing to 2.0 min.", "B3LYP relaxation (2 atoms, 1,372 k-points, 5 steps): 2.2 min on 16 vCPUs (Intel Xeon).", "Together these used 74 vCPU-minutes."]}}